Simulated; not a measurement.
{"formula": "KB21H18", "space_group": "C2", "property": "large polarons", "method": {"name": "r²SCAN, by Fröhlich's model and Feynman's solution of it, from the band masses, the Born charges and the vibrations at Γ", "program": "dft", "known_error": "In our tests on six simple semiconductors and halides, the electrons' coupling lay within 20% of the value that follows from measurements in five (listed by Devreese, arXiv:cond-mat/0004497) and was half of it in CuCl (whose measured phonon we took from memory), and holes, edges of d or f bands and compounds of Pb, Bi or Po weren't tested."}, "notes": ["Masses are in electron masses, at the polar phonons' energy from each band edge, and α is the Fröhlich coupling. The model leaves out short-range forces, which can trap a carrier whatever its α.", "Here k is in the reciprocal vectors of the cell that is given.", "The remaining notes are on the crystal's structure and ground state.", "The gap in r²SCAN is typically 20 to 30% too narrow, by our tests."], "caution": "Some of these results are doubtful; see the notes after them.", "structure": {"cell": {"a": 12.555, "b": 7.132, "c": 16.903, "beta": 95.56}, "sites": [["K", "2a", 0, -0.03, 0], ["K", "2b", 0, 0.2034, 0.5], ["B", "4c", 0.0197, 0.7564, 0.7096], ["B", "4c", 0.0359, 0.7834, 0.6093], ["B", "4c", 0.0477, 0.5541, 0.6532], ["B", "4c", 0.0717, 0.6978, 0.8393], ["B", "4c", 0.0984, 0.9474, 0.6796], ["B", "4c", 0.1187, 0.5752, 0.75], ["B", "4c", 0.1231, 0.465, 0.8456], ["B", "4c", 0.1332, 0.6286, 0.5805], ["B", "4c", 0.1513, 0.8218, 0.7663], ["B", "4c", 0.1606, 0.6372, 0.9205], ["B", "4c", 0.1632, 0.0997, 0.1755], ["B", "4c", 0.164, 0.8659, 0.5963], ["B", "4c", 0.1764, 0.8574, 0.8714], ["B", "4c", 0.1863, 0.494, 0.6608], ["B", "4c", 0.2087, 0.3362, 0.1821], ["B", "4c", 0.2104, 0.218, 0.0921], ["B", "4c", 0.2363, 0.4323, 0.791], ["B", "4c", 0.2382, 0.8984, 0.6876], ["B", "4c", 0.2402, 0.1916, 0.3678], ["B", "4c", 0.2425, 0.9818, 0.108], ["B", "4c", 0.2478, 0.1609, 0.2632], ["H", "4c", 0.0192, 0.4369, 0.3597], ["H", "4c", 0.018, 0.7298, 0.15], ["H", "4c", 0.0425, 0.8267, 0.4316], ["H", "4c", 0.0656, 0.7806, 0.2692], ["H", "4c", 0.067, 0.1039, 0.6845], ["H", "4c", 0.0658, 0.3371, 0.8565], ["H", "4c", 0.071, 0.0657, 0.1788], ["H", "4c", 0.1246, 0.629, 0.983], ["H", "4c", 0.1292, 0.5558, 0.5168], ["H", "4c", 0.1576, 0.005, 0.9], ["H", "4c", 0.1495, 0.2735, 0.0388], ["H", "4c", 0.1489, 0.4618, 0.1866], ["H", "4c", 0.1575, 0.1683, 0.3954], ["H", "4c", 0.1835, 0.9703, 0.5445], ["H", "4c", 0.2057, 0.8576, 0.0672], ["H", "4c", 0.1979, 0.5192, 0.3059], ["H", "4c", 0.2153, 0.3404, 0.6489], ["H", "4c", 0.2415, 0.7826, 0.2313]], "relaxed_in": "r²SCAN", "starting_structure": "a measured one from the Crystallography Open Database"}, "values": {"electron_frohlich_coupling": 9.09, "electron_polaron_binding_meV": null, "electron_polaron_mass_m_e": null, "hole_frohlich_coupling": null, "hole_polaron_binding_meV": null, "hole_polaron_mass_m_e": null, "mean_longitudinal_polar_phonon_meV": 14}, "ground_state": {"method": "r²SCAN", "program": "dft", "energy_above_hull_meV_per_atom": 0, "magnetic_order": "none"}, "notes_on_the_results": {"notes": ["ε∞ is 2.98 and ε₀ is 4.68, and 1/ε∞ − 1/ε₀, as a mean over directions, is 0.119. The longitudinal polar modes that screen most lie between 9 and 15 meV.", "Electrons, at the zone-boundary point k = (1, 0, 0): the conductivity mass is 2.4, and α uses ⟨√m⟩² = 5.7. Summed over the polar modes, α is 9.09, and with a mean phonon of 14 meV the length √(ħ/2mω) is 7.0 Å. The polaron is bound by 160 meV, and its mass is 680. With the band's anisotropy, the coupling adds to the polaron's mass, to first order, as α = 17.16 would in a round band. By direction and band, the masses run from about 0.80 to 69 or more, so one mass stands for them only roughly. The polaron's binding and mass count as no value, since so strongly coupled a carrier may well trap itself and hop, which a large polaron's model doesn't describe.", "Holes, at a point near k = (0.3, 0.14, −0.39): the conductivity mass is 7.9, and α uses ⟨√m⟩² = 10. Summed over the polar modes, α is 13.06, and with a mean phonon of 14 meV the length √(ħ/2mω) is 5.2 Å. The polaron is bound by 287 meV, and its mass is 7600. With the band's anisotropy, the coupling adds to the polaron's mass, to first order, as α = 21.50 would in a round band. By direction and band, the masses run from about 3.1 to 120 or more, so one mass stands for them only roughly. The polaron's binding and mass are unsure, since so strongly coupled a carrier may well trap itself and hop, which a large polaron's model doesn't describe. None of these numbers for the holes counts as a value, since in some directions their band turns back short of the energy at which its mass is fitted, so that the fitted masses jump from one direction to the next, and since in r²SCAN another valley at the zone-boundary point k = (0.5, 0.5, −0.5), or a flat stretch of the band, lies within 0.05 eV of their edge, and the model leaves that out.", "Each band within 0.12 eV of an edge is calculated out to 0.4 Å⁻¹ from it, and interpolated smoothly between the calculated directions. The conductivity mass is from the carriers' mean squared speed in those bands, by Boltzmann's weights. Their kT is set to two fifths of the phonons' energy, so that a parabolic band's current would be carried at that energy.", "For the coupling and the range of masses, a band is taken as a parabola in each direction, which understates α and the polaron's mass where it flattens further out. Where it doesn't reach the phonons' energy, the parabola is fitted where it comes nearest to that, and is rough. In the coupling, a split-off band counts by its Boltzmann factor at 300 K, or is left out if it's over 0.04 eV away and flat in some direction. A polaron's mass is the conductivity mass times the factor that Feynman's whole solution gives for the ellipsoid that best fits its band.", "The lowest vibration at Γ, at 34 cm⁻¹, is too near zero to tell whether the crystal would distort."]}, "run_times": {"this_property": ["r²SCAN DFPT Γ-point phonons, permittivity and Born charges with their ground state (80 atoms, 15 k-points, further k-points of its own for the field's response): 6.6 min on 16 vCPUs (Intel Xeon).", "r²SCAN single point with band energies, 8 runs (80 atoms, 15 k-points): from 8 s (bands at 7 k-points) to 2.8 min (bands at 393 k-points) on 16 vCPUs, summing to 6.4 min.", "r²SCAN single point with band energies (80 atoms, 15 k-points, bands at 169 k-points): 3.0 min on 16 vCPUs (Intel Xeon).", "Together these used 4.3 vCPU-hours."]}}